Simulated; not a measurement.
{"formula": "NiVO4", "space_group": "C2/m", "property": "vacancy", "of": {"defect": "Ni vacancy", "charge": 0}, "method": {"name": "r²SCAN+U (U = 2.4 eV on Ni and 1 eV on V) supercell, relaxed in a fixed cell", "program": "dft", "known_error": ""}, "notes": ["The remaining notes are on the crystal's structure and ground state.", "r²SCAN+U can choose the wrong magnetic order, or give one to a crystal that really has none."], "caution": "The crystal's structure or ground state is in some doubt; see the notes after the results.", "values": {"formation_energy_with_its_atom_put_in_its_element_eV": null, "element_as": null, "change_of_net_moment_muB": null}, "structure": {"cell": {"a": 11.467, "b": 3.68, "c": 6.596, "beta": 106.65}, "sites": [["Ni", "4i", 0.2058, 0, 0.3141], ["V", "4i", 0.1039, 0, 0.7407], ["O", "4i", 0.0503, 0, 0.3488], ["O", "4i", 0.1393, 0, 0.9963], ["O", "4i", 0.2596, 0, 0.6488], ["O", "4i", 0.3675, 0, 0.3072]], "relaxed_in": "r²SCAN+U (U = 2.4 eV on Ni and 1 eV on V)", "starting_structure": "a calculated one from the Alexandria database"}, "ground_state": {"method": "r²SCAN+U", "program": "dft", "energy_above_hull_meV_per_atom": 125, "magnetic_order": "ferromagnetic", "kind_of_order_is_decided_in_this_method": false}, "notes_on_the_results": {"notes": ["Its energy isn't settled. It changes the moments of atoms over 5.1 Å away by up to 0.5 μB, so the supercell has left the crystal's magnetic state. In a supercell of 96 atoms that repeats every 9.9 Å, the calculation gave 4.49 eV for the vacancy, against Ni's fitted energy. The cell's net moment changed by −2.00 μB. A lone vacancy's energy in this crystal may be very different, so nothing here counts as a value. A learned potential (PET-OMat) gave DFT its first guess.", "The remaining notes are on the crystal's structure and ground state.", "The magnetic order is undecided, since the lowest states are too close to rank with confidence.", "The crystal comes out as a metal with its U, which suits insulators: a U favours moments, and an order of charges or orbitals that would open a gap can be missed."]}, "run_times": {"this_property": ["The learned potential PET-OMat, relaxations of a supercell with a vacancy (95 atoms, 1 defect position): 3.1 min on 16 vCPUs (AMD EPYC).", "r²SCAN+U relaxation in a fixed cell, 3 runs (18 k-points, spin-polarised): from 6.5 min to 11 min (both of those: 95 atoms, 15 steps) on 16 vCPUs (AMD EPYC), summing to 24 min.", "r²SCAN+U single point, 2 runs (12 atoms, spin-polarised): 11 s (144 k-points) and 79 s (1,152 k-points) on 4 vCPUs (AMD EPYC 9R45).", "r²SCAN+U single point (95 atoms, 18 k-points, spin-polarised): 2.8 min on 16 vCPUs (AMD EPYC).", "r²SCAN+U single point (95 atoms, 144 k-points, spin-polarised): 11 min on 32 vCPUs (AMD EPYC).", "Together these used 14 vCPU-hours.", "Its runs, timed or not, include those on the perfect crystal, but not any shared ones behind its element's energy."]}}